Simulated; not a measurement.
{"formula": "BaMg2Zn4Al", "space_group": "R-3m", "property": "orbital make-up of the electronic states", "method": {"name": "r²SCAN, with Löwdin's projections of the states", "program": "our DFT code", "known_error": "In our tests on 61 crystals, our DFT code and VASP agreed within 0.05 eV on a centre and 1 point on a share nine times in ten, but another choice of orbitals often changes a share by 10 to 60% of itself, and typically moves a centre by 0.1 eV, or by 0.3 for an early metal's d and 0.7 for a metal's p."}, "notes": ["Our DFT code projects the states on free atoms' orbitals, made orthogonal by Löwdin's method, and our own script averages over energy, so counts and shares are approximate.", "A shell's centre is the mean energy of the middle 80% of its filled states, over all its element's atoms, and its marks are the means around their 10% and 90% points. Its count includes its share of the bonds, so a formally empty shell has one too.", "In our tests against measurement (in arXiv:1505.05245 and arXiv:2007.11150), r²SCAN put the d states of Zn and Cd 1.6 to 3.2 eV too high.", "Energies are from the Fermi level, and states are counted down to −17 eV. A shell may have gaps between its marks, so its centre is a mean and needn't be a level. Weight in a distant band can pull a mark far out, and the centre too.", "Densities of states are of both spins, and are converged to about 5%, except beside narrow peaks and in dips. Those at the Fermi level are averaged over about 0.1 eV, so beside a steep edge they take in its tail.", "The empty d shell of Ba is projected on for the shares, and not for the counts.", "The d shell of Ba is wide enough to take in part of the neighbours' states, so its weight at the Fermi level can be too high.", "These states are calculated without spin–orbit coupling, which would split Ba 5p."], "caution": "Some of these results are doubtful; see the notes after them.", "values": {"filled_shells": {"Ba 5p": {"electrons_per_atom": 6.0, "centre_eV": -13.75, "lower_mark_eV": -13.9, "upper_mark_eV": -13.6}, "Zn 3d": {"electrons_per_atom": 10.0, "centre_eV": -7.49, "lower_mark_eV": -7.8, "upper_mark_eV": -7.2}, "Al 3p": {"electrons_per_atom": 3.6, "centre_eV": -3.3, "lower_mark_eV": -7.1, "upper_mark_eV": -0.5}}, "states_at_the_fermi_level_per_eV_per_atom": 0.42, "mean_states_per_eV_per_atom_in_ranges_from_the_fermi_level": {"−1.5 to 0 eV": 0.43, "−0.3 to 0 eV": 0.43, "0 to 0.3 eV": 0.38, "0 to 1.5 eV": 0.34}, "shares_at_the_fermi_level_percent": {"Ba 5d": 23, "Al 3p": 12, "Zn 3d": 1, "the rest": 64}, "states_at_the_fermi_level_per_eV_per_atom_of_its_element": {"Ba 5d": 0.77, "Zn 3d": 0.008, "Al 3p": 0.42}}, "structure": {"cell": {"a": 4.512, "c": 29.748}, "sites": [["Ba", "3a", 0, 0, 0], ["Mg", "6c", 0, 0, 0.2298], ["Zn", "6c", 0, 0, 0.1274], ["Zn", "6c", 0, 0, 0.4113], ["Al", "3b", 0, 0, 0.5]], "relaxed_in": "r²SCAN", "starting_structure": "a calculated one from the Alexandria database"}, "ground_state": {"method": "r²SCAN", "program": "our DFT code", "energy_above_hull_meV_per_atom": 130, "magnetic_order": "none"}, "notes_on_the_results": {"notes": ["Within 1.5 eV of the Fermi level the density of states, per eV and atom and averaged over about 0.1 eV, is highest (0.51) at −0.40 eV. It stays above half of that from −1.53 to +1.38 eV, which reaches beyond those 1.5 eV. Within 1.5 eV of the Fermi level it is lowest (0.23) at the upper end of that range.", "The rest of the states lies in shells that aren't named, such as most elements' outer s, or in no orbital, as between the atoms. At the Fermi level it is so large that the named shells are a poor description. Most metals' empty p shells aren't projected on, so their neighbours' counts and shares take in part of that weight."]}, "run_times": {"this_property": ["Our DFT code, r²SCAN single point with density of states, 2 runs (8 atoms, 9×9×9 k-mesh, 17×17×17 k-mesh for the density of states): 36 to 47 s each on 16 vCPUs (Intel Xeon).", "Of these, the runs added for the analysis of the shells (methods run: r²SCAN) used 13 vCPU-minutes.", "Of these, the runs added for the analysis of the Fermi level (methods run: r²SCAN) used 9.6 vCPU-minutes.", "A calculation may also rest on runs that weren't added for it."]}}